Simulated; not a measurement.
{"formula": "Ba2ErSbO6", "space_group": "Fm-3m", "property": "dielectric response", "method": {"name": "r²SCAN perturbation theory, at 0 K", "program": "our DFT code", "known_error": "In our tests against measurements, in r²SCAN, electronic permittivities of main-group and closed-shell compounds were typically 4% too high (65 crystals), and static ones from 20 to 40 were 16% off (20, mostly measured at room temperature); in oxides with 4f in the core, three electronic ones were within 7% and four static ones under 30 were 1 to 22% off."}, "notes": ["The indices and the reflectance, at normal incidence, hold well below the gap and above the vibrations, and the polarisability is by Clausius and Mossotti's relation.", "Tensors have x along a and y in the plane of a and b, and a Born tensor is that of the atom at its site's listed position, with a row for each direction of the field.", "The listed frequencies are harmonic, at Γ and transverse, with each degenerate set given once. Stability away from Γ wasn't calculated.", "The values leave out spin–orbit coupling.", "The remaining notes are on the crystal's structure and ground state.", "Er is calculated as trivalent, with its 4f electrons held in the core, so their moment and levels are left out. Its PAW file is pslibrary's, regenerated with an added f projector that was set by agreement with VASP.", "The gap in r²SCAN is usually too narrow, but the 4f levels that are left out, above all Pr's and Tb's, can really lie inside a wide gap, and make the real one narrower still.", "The ground state's values with spin–orbit coupling are our DFT code's without it, plus the changes that VASP finds in r²SCAN, since our DFT code can't add it with our PAW files that hold 4f electrons in the core."], "values": {"static_permittivity": 20.5, "electronic_permittivity": 3.96, "ionic_permittivity": 16.5, "refractive_index": 1.99, "principal_refractive_indices": [1.991, 1.991, 1.991], "birefringence": 0.0, "reflectance_below_the_gap": 0.11, "electronic_polarisability_Å3_per_formula_unit": 17.5, "static_permittivity_tensor": [[20.5, 0, 0], [0, 20.5, 0], [0, 0, 20.5]], "electronic_permittivity_tensor": [[3.96, 0, 0], [0, 3.96, 0], [0, 0, 3.96]], "born_charges_e": [{"site": "Ba", "mean": 2.72}, {"site": "Er", "mean": 4.24}, {"site": "Sb", "mean": 4.88}, {"site": "O", "mean": -2.43, "tensor": [[-3.35, 0, 0], [0, -1.97, 0], [0, 0, -1.97]]}], "infrared_active_frequencies_cm-1": [112, 191, 322, 614], "permittivity_that_each_adds": [7.05, 5.81, 2.75, 0.9], "other_optical_frequencies_cm-1": [60, 105, 243, 375, 576, 764], "highest_polar_longitudinal_frequency_cm-1": 711}, "structure": {"cell": {"a": 8.393}, "sites": [["Ba", "8c", 0.25, 0.25, 0.25], ["Er", "4a", 0, 0, 0], ["Sb", "4b", 0.5, 0.5, 0.5], ["O", "24e", 0.2626, 0, 0]], "relaxed_in": "r²SCAN", "starting_structure": "a measured one from the Crystallography Open Database"}, "ground_state": {"method": "r²SCAN", "program": "our DFT code", "energy_above_hull_meV_per_atom": 0, "magnetic_order_without_4f_moments": "none"}, "notes_on_the_results": {"notes": ["Of the 16.5 that the ions add to the mean permittivity, 7.05 comes from the vibration at 112 cm⁻¹ (kinetic energy 58% Ba, 15% Er, 15% O and 12% Sb), 5.81 from that at 191 cm⁻¹ (57% Er, 31% O and 12% Sb) and 2.75 from that at 322 cm⁻¹ (52% Sb and 45% O). The polar vibrations' mean frequency, weighted by what each adds and taken over inverse squares, is 149 cm⁻¹.", "The lowest optical vibration's kinetic energy is 100% O, and the highest one's 100% O.", "The structure's symmetry forbids piezoelectricity."]}, "run_times": {"this_property": ["Our DFT code, r²SCAN DFPT Γ-point phonons, permittivity and Born charges with their ground state (10 atoms, 4×4×4 k-mesh, 4×4×4 k-mesh for the field's response in a reduced basis, 8×8×8 k-mesh for the sum of the electric susceptibility): 3.4 min on 4 vCPUs (AMD EPYC)."]}}